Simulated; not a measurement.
{"formula": "La2MoO6", "space_group": "I-42m", "property": "refractive index and optical absorption", "method": {"name": "r²SCAN by independent particles, moved to HSE06's gap, without excitons, local fields, phonons or spin–orbit coupling", "program": "dft", "known_error": "In our tests on 54 crystals with direct gaps over 1.2 eV, it missed the refractive index measured below the gap by 3% on average, while Abbe numbers were about a quarter too high, and absorption near the edge was often only half the measured."}, "notes": ["r²SCAN misplaces the f levels of La, so the transitions from or to them are unreliable.", "The onsets share the error of HSE06's gap. In our tests on 35 oxides of early transition metals to which it gave over 4 eV, HSE06's gap was always wider than the measured one, mostly an edge of absorption, by 1.0 eV on average.", "Coordinates of k are in the reciprocal axes of the conventional cell.", "The remaining notes are on the crystal's structure and ground state.", "A real form can lie above another if it is made at high pressure or temperature. DFT can also misrank two forms, as r²SCAN puts rutile above anatase, and hcp Co above bcc.", "In a wide-gap oxide of Ti, V, Nb, Ta, Mo or W, the gap in r²SCAN is typically 0 to 15% below the measured edge of absorption, by our tests."], "caution": "The crystal's structure or ground state is in some doubt; see the notes after the results.", "values": {"refractive_index_at_long_wavelengths": 1.99, "electronic_permittivity": 3.96, "refractive_index_at_589_nm": 2.03, "refractive_index_at_589_nm_by_polarisation": {"across c": 2.02, "along c": 2.06}, "birefringence_at_long_wavelengths": 0.029, "birefringence_at_589_nm": 0.032, "abbe_number": 32, "onset_of_direct_absorption_at_1_per_μm_eV": 5.22, "onset_above_band_gap_eV": 0.21, "onset_of_direct_absorption_at_10_per_μm_eV": 5.6, "direct_absorption_at_589_nm_per_μm": 0, "efficiency_of_an_ideal_solar_cell_0.5_μm_thick_by_direct_absorption_percent": 0.0}, "structure": {"cell": {"a": 4.288, "c": 16.214}, "sites": [["La", "4e", 0, 0, 0.3202], ["Mo", "2a", 0, 0, 0], ["O", "4d", 0, 0.5, 0.25], ["O", "8i", 0.231, 0.231, 0.0662]], "relaxed_in": "r²SCAN", "starting_structure": "a calculated one from the Materials Project"}, "ground_state": {"method": "r²SCAN", "program": "dft", "energy_above_hull_meV_per_atom": 84, "magnetic_order": "none"}, "notes_on_the_results": {"notes": ["Every transition is moved up by 1.07 eV, which makes the least direct gap 5.15 eV, as in HSE06. The band gap in HSE06 is 5.01 eV, and without phonons nothing is absorbed between the two.", "The transition across r²SCAN's least direct gap, at the zone-boundary point k = (0, 0, 1), is weak: its Kane energy 2|p|²/m is 0.16 eV, as a mean over polarisations (0.25 across c and 0.00 along c). That is summed over the 2 transitions within about 0.03 eV of the lowest. The first transition at that point whose mean Kane energy is 1 eV or more lies 0.44 eV higher.", "The polarisations' onsets lie close together: their spread, from where one reaches 1 per μm to where all do, is 0.01 eV.", "Up to 12 eV, the mean ε₂, smoothed, has peaks of 5.4 at 6.2 eV, 5.8 at 7.6 eV, 6.3 at 9.2 eV and 5.8 at 10.9 eV.", "The remaining notes are on the crystal's structure and ground state.", "The crystal lies 84 meV per atom above another structure of this formula, one from the Materials Project in space group I4_1/acd."]}, "run_times": {"this_property": ["HSE06 single point with band energies (9 atoms, 75 k-points, bands at 5 k-points): 64 s on 16 vCPUs (Intel Xeon).", "r²SCAN single point with independent-particle optics, 2 runs (9 atoms, 147 k-points): 17 s (1 k-point for the optics, 47 empty bands) and 1.9 min (60 empty bands) on 4 vCPUs (Intel Xeon).", "Together these used 26 vCPU-minutes."]}}